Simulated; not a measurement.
{"material": "Ru(0001) on La₂O₃(0001) (A-type sesquioxide structure)", "family": "metal films on oxides and halides", "design": {"metal": "Ru(0001)", "substrate": "La2O3(0001)"}, "interface": "Ru(0001) on La₂O₃(0001) (A-type sesquioxide structure)", "metal_structure": "hcp", "model": "A clean film on a clean face, at 0 K. It is strained to a common cell with at least six of its atoms to a layer, and never to a smaller one or a multiple of that, even where the two lattices match, so it usually meets the face at many different sites. The work of adhesion is the work to part them, or twice the metal's surface energy if that is less. The contact angle follows from it by the Young–Dupré equation.", "method": "r²SCAN+rVV10 with PAW at 450 eV, in the DFT code. The learned potential PET-MAD searched for the face's reconstruction and the film's placing, and DFT relaxed the lowest that it found, with the ceramic's lower half held and the film's outer layers rigid. There is no dipole correction. Each material's crystal and surface energy, and an insulator's band edges, were calculated once beforehand, and aren't among this design's timed runs.", "check_against_measurements": {"summary": "The work of adhesion was compared with published wetting, mostly read at second hand (Harding 1970, Ogino 1973, Li 1992, Gladkikh 2015, and others). Nearly all is of liquid drops, whose works were divided by 0.78, the median ratio of the liquids' measured tensions to the calculated surface energies. On 46 pairs, changes were 0.73 J/m² off, against 0.84 for predicting none, but changes of substrate alone were no better than predicting none, and Fe, Co and Ni on silica came out about 1 J/m² too low. So the least change is supported only for a change of metal. A single contact angle, fitted to all pairs, does better, at 0.60. Pairs that reacted in the laboratory were left out, though some are allowed here, such as Ti on MgO. The angle was not scored, and the height and the barrier are unchecked. Three pairs that were found later, on Y₂O₃ and BaTiO₃, were missed by 0.4 to 0.6 J/m², and leave those figures nearly as they are. Only 16 of the listed crystals were compared, so the rest are unchecked, as are films of Sb, Bi and compounds.", "properties": {"work of adhesion": {"bar": "missed, with an error in a change of 0.73 J/m² where at most 0.45 was allowed, and 73% of signs right where 80% were needed", "least_change_taken_as_resolved": "0.8 J/m²"}}, "failed": {"a work of adhesion's change between two substrates": "an error in a change of 0.68 J/m², against a bar of 0.45 and 0.60 for predicting no change"}}, "known_limit": "The work to part is the strained film's, while the metal's surface energy is the unstrained one. The contact angle, the cap on the work of adhesion and any interface energy therefore mix the two, and may be biased where the strain changes the film's area by over 5%, as it does in this cell. The size of that bias wasn't calculated.", "work_of_adhesion_J_per_m2": 1.36, "work_to_part_J_per_m2": 1.36, "work_to_part_before_sides_relax_J_per_m2": 1.91, "work_to_part_by_PET_MAD_J_per_m2": 0.89, "contact_angle_degrees": 126, "metal_surface_energy_J_per_m2": 3.24, "ceramic_surface_energy_mean_of_both_faces_J_per_m2": 0.98, "first_layer_above_highest_ceramic_atom_angstrom": 1.77, "first_layer_to_nearest_ceramic_atom": {"Ru–O": {"least_angstrom": 2.14, "mean_angstrom": 2.72}, "Ru–La": {"least_angstrom": 3.02, "mean_angstrom": 3.29}}, "area_angstrom2": 53.5, "film_principal_strains": [-0.0284, -0.0284], "angle_as_laid_between_film_shortest_in_plane_bond_and_face_shortest_repeat_degrees": 0.0, "k_mesh": [4, 4, 1], "electron_barrier_with_HSE06_edges_eV": 2.29, "ceramic_HSE06_gap_on_its_mesh_eV": 5.29, "barrier_range_over_the_middle_atoms_eV": 0.46, "barrier_definition": "The bulk's HSE06 conduction edge, lined up on the electrostatic potential at the slab's middle atoms, less the slab's r²SCAN+rVV10 Fermi level. The range is the span of those atoms' line-ups. That span is between single sites of a thin, relaxed slab, and isn't the mean's error. In 101 test designs the innermost atoms alone moved the mean by at most about 0.25 eV.", "bulk_HSE06_and_r2SCAN_edges_seconds_on_16_CPUs": 53, "structure_relaxed_by_PET_MAD": {"cell_angstrom": [[7.857, 0.0, 0.0], [-3.929, 6.805, 0.0], [0.0, 0.0, 30.133]], "elements": ["O", "O", "O", "O", "La", "La", "La", "La", "O", "O", "O", "O", "La", "La", "La", "La", "O", "O", "O", "O", "O", "O", "O", "O", "La", "La", "La", "La", "O", "O", "O", "O", "La", "La", "La", "La", "O", "O", "O", "O", "Ru", "Ru", "Ru", "Ru", "Ru", "Ru", "Ru", "Ru", "Ru", "Ru", "Ru", "Ru", "Ru", "Ru", "Ru", "Ru", "Ru", "Ru", "Ru", "Ru", "Ru", "Ru", "Ru", "Ru", "Ru", "Ru", "Ru", "Ru", "Ru", "Ru", "Ru", "Ru", "Ru", "Ru", "Ru", "Ru"], "positions_angstrom": [[0.006, 2.272, 5.5], [-1.959, 5.675, 5.5], [3.934, 2.272, 5.5], [1.97, 5.675, 5.5], [1.982, 1.147, 6.103], [0.018, 4.549, 6.103], [5.91, 1.147, 6.103], [3.946, 4.549, 6.103], [3.91, 6.79, 7.606], [5.874, 3.388, 7.606], [-0.019, 6.79, 7.606], [1.945, 3.388, 7.606], [0.004, 2.271, 9.084], [-1.96, 5.673, 9.084], [3.933, 2.271, 9.084], [1.968, 5.673, 9.084], [1.964, 1.134, 9.743], [-0.0, 4.536, 9.743], [5.893, 1.134, 9.743], [3.929, 4.536, 9.743], [-0.031, 2.266, 11.604], [-1.968, 5.674, 11.418], [3.96, 2.262, 11.58], [1.959, 5.69, 11.651], [1.968, 1.099, 12.204], [-0.076, 4.571, 12.182], [5.887, 1.151, 12.259], [3.986, 4.559, 12.186], [8.17, -0.128, 13.749], [5.852, 3.76, 13.709], [3.626, -0.16, 13.741], [1.997, 3.257, 13.917], [0.059, 2.23, 15.26], [-1.966, 5.641, 15.212], [3.906, 2.281, 15.318], [1.943, 5.662, 15.183], [1.992, 1.139, 16.274], [0.099, 4.478, 15.953], [5.893, 1.166, 14.828], [3.775, 4.536, 16.072], [1.692, 11.283, 18.266], [4.283, 6.782, 18.245], [-0.857, 11.302, 18.098], [2.975, 9.018, 18.259], [1.696, 6.805, 18.207], [4.276, 11.301, 18.022], [0.425, 9.025, 18.326], [6.935, 6.805, 18.193], [5.639, 8.984, 18.166], [5.631, 6.021, 20.338], [4.326, 8.295, 20.317], [2.998, 5.999, 20.277], [3.025, 10.569, 20.297], [1.701, 8.277, 20.388], [8.237, 5.998, 20.242], [0.367, 10.569, 20.345], [6.92, 8.288, 20.34], [5.615, 10.57, 20.21], [1.695, 11.31, 22.505], [4.314, 6.774, 22.505], [-0.924, 11.31, 22.505], [3.004, 9.042, 22.505], [1.695, 6.774, 22.505], [4.314, 11.31, 22.505], [0.385, 9.042, 22.505], [6.933, 6.774, 22.505], [5.624, 9.042, 22.505], [5.624, 6.018, 24.633], [4.314, 8.286, 24.633], [3.004, 6.018, 24.633], [3.004, 10.554, 24.633], [1.695, 8.286, 24.633], [8.243, 6.018, 24.633], [0.385, 10.554, 24.633], [6.933, 8.286, 24.633], [5.624, 10.554, 24.633]]}, "structure_relaxed_by_DFT": {"cell_angstrom": [[7.857, 0.0, 0.0], [-3.929, 6.805, 0.0], [0.0, 0.0, 30.133]], "elements": ["O", "O", "O", "O", "La", "La", "La", "La", "O", "O", "O", "O", "La", "La", "La", "La", "O", "O", "O", "O", "O", "O", "O", "O", "La", "La", "La", "La", "O", "O", "O", "O", "La", "La", "La", "La", "O", "O", "O", "O", "Ru", "Ru", "Ru", "Ru", "Ru", "Ru", "Ru", "Ru", "Ru", "Ru", "Ru", "Ru", "Ru", "Ru", "Ru", "Ru", "Ru", "Ru", "Ru", "Ru", "Ru", "Ru", "Ru", "Ru", "Ru", "Ru", "Ru", "Ru", "Ru", "Ru", "Ru", "Ru", "Ru", "Ru", "Ru", "Ru"], "positions_angstrom": [[0.006, 2.272, 5.5], [-1.959, 5.675, 5.5], [3.934, 2.272, 5.5], [1.97, 5.675, 5.5], [1.982, 1.147, 6.103], [0.018, 4.549, 6.103], [5.91, 1.147, 6.103], [3.946, 4.549, 6.103], [3.91, 6.79, 7.606], [5.874, 3.388, 7.606], [-0.019, 6.79, 7.606], [1.945, 3.388, 7.606], [0.004, 2.271, 9.084], [-1.96, 5.673, 9.084], [3.933, 2.271, 9.084], [1.968, 5.673, 9.084], [1.964, 1.134, 9.743], [0.0, 4.536, 9.743], [5.893, 1.134, 9.743], [3.929, 4.536, 9.743], [-0.04, 2.266, 11.59], [-1.97, 5.652, 11.426], [3.947, 2.26, 11.573], [1.949, 5.678, 11.697], [1.954, 1.091, 12.202], [-0.076, 4.545, 12.187], [5.877, 1.163, 12.257], [3.982, 4.541, 12.182], [8.163, -0.12, 13.746], [5.844, 3.688, 13.66], [3.58, -0.131, 13.754], [1.963, 3.148, 13.876], [0.008, 2.188, 15.219], [-1.987, 5.573, 15.189], [3.849, 2.204, 15.257], [1.921, 5.643, 15.115], [1.903, 0.992, 16.358], [0.088, 4.452, 15.843], [5.853, 1.143, 14.771], [3.758, 4.488, 15.955], [1.736, 11.301, 18.205], [4.35, 6.81, 18.166], [-0.83, 11.319, 18.002], [3.011, 9.046, 18.195], [1.736, 6.803, 18.14], [4.32, 11.318, 17.964], [0.478, 9.043, 18.223], [6.969, 6.825, 18.113], [5.673, 9.022, 18.125], [5.667, 6.031, 20.276], [4.359, 8.309, 20.26], [3.039, 6.024, 20.19], [3.055, 10.577, 20.241], [1.734, 8.29, 20.274], [8.285, 6.02, 20.191], [0.409, 10.573, 20.262], [6.967, 8.305, 20.268], [5.659, 10.586, 20.162], [1.729, 11.326, 22.4], [4.348, 6.79, 22.4], [-0.89, 11.326, 22.4], [3.039, 9.058, 22.4], [1.729, 6.79, 22.4], [4.348, 11.326, 22.4], [0.42, 9.058, 22.4], [6.967, 6.79, 22.4], [5.658, 9.058, 22.4], [5.658, 6.034, 24.528], [4.348, 8.302, 24.528], [3.039, 6.034, 24.528], [3.039, 10.57, 24.528], [1.729, 8.302, 24.528], [8.277, 6.034, 24.528], [0.42, 10.57, 24.528], [6.967, 8.302, 24.528], [5.658, 10.57, 24.528]]}, "notes_on_the_results": {"warnings": ["The ceramic's highest atom, from which the height is taken, is one O that stands 0.58 Å higher than the top of the bare face. It needn't have risen alone."]}, "run_times": ["search of a film's placings with PET-MAD (76 atoms): 55 s on 16 vCPUs (AMD EPYC).", "r²SCAN+rVV10 relaxation of a slab, 5 runs (36 to 76 atoms): 27 to 419 s each on 16 vCPUs (AMD EPYC, Intel Xeon).", "r²SCAN+rVV10 levels of a slab (76 atoms): 68 s on 16 vCPUs (AMD EPYC)."]}